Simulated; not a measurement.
{"formula": "VO(SeO4)", "space_group": "C2/c", "property": "band gap and magnetic moments under pressure", "method": {"name": "r²SCAN, from cells of slightly less and more volume with the shape and atoms relaxed, at 0 K", "program": "dft", "known_error": "In our tests of r²SCAN on nine mostly stiff crystals without moments, the gap's dE/d ln V was on average 1.0 eV from the measured one and its dE/dP 7 meV per GPa, though a soft crystal's error per GPa can be many times that, and those tests say nothing of a magnet's slopes."}, "notes": ["The remaining notes are on the crystal's structure and ground state.", "r²SCAN can choose the wrong magnetic order, or give one to a crystal that really has none."], "caution": "Some of these results are doubtful; see the notes after them.", "values": {"gap_slope_with_pressure_meV_per_GPa": -2.0, "gap_slope_with_log_volume_eV": 0.12, "least_direct_gap_slope_with_log_volume_eV": 0.12, "log_moment_slope_with_log_volume": 0.18, "hydrostatic_bulk_modulus_GPa": 57.3}, "structure": {"cell": {"a": 7.436, "b": 7.559, "c": 7.055, "beta": 118.76}, "sites": [["V", "4a", 0, 0, 0], ["Se", "4e", 0, 0.3802, 0.25], ["O", "4e", 0, 0.9546, 0.25], ["O", "8f", 0.0149, 0.2602, 0.4523], ["O", "8f", 0.1955, 0.4832, 0.8413]], "relaxed_in": "r²SCAN", "starting_structure": "a calculated one from the Alexandria database"}, "ground_state": {"method": "r²SCAN", "program": "dft", "energy_above_hull_meV_per_atom": 124, "band_gap_eV": 0.55, "magnetic_order": "antiferromagnetic"}, "notes_on_the_results": {"notes": ["With 2% less and more volume (steps of 0.02 in ln V), and the shape and atoms relaxed, in the same magnetic order, the pressure changes by +1.19 and −1.10 GPa, which is a bulk modulus of 57.3 GPa. Each 1% of volume changes a by 0.05%, b by 0.83% and c by 0.06%, and the angles too.", "The r²SCAN gap changes by −2 meV when squeezed and by +2 meV when stretched, so dE/d ln V is 0.12 eV and dE/dP is −2.0 meV per GPa.", "The gap stays direct, so the least direct gap has nearly the same slope.", "The integral of the spin density's size, which is 0.18 μB per atom, changes by −0.35% when squeezed and by +0.37% when stretched, so d ln m/d ln V is 0.18.", "A slope of under 1 eV in the volume is within the method's error, so even its sign is unsure.", "The remaining notes are on the crystal's structure and ground state.", "Another structure of this formula, one built by analogy with a form of VSO₅, in space group Pnma, lies 27 meV per atom below the crystal.", "Without a U, the gap in r²SCAN of a compound with moments on an open d shell can be several times too narrow."]}, "run_times": {"this_property": ["r²SCAN relaxation in a fixed cell, 9 runs (28 atoms, 120 k-points, spin-polarised): from 28 s (2 steps) to 60 s (6 steps) on 16 vCPUs (AMD EPYC), summing to 6.4 min.", "r²SCAN single point with band energies, 3 runs (28 atoms, 120 k-points, spin-polarised): from 29 s to 38 s (both of those: bands at 62 k-points) on 16 vCPUs (AMD EPYC), summing to 98 s.", "Together these used 2.2 vCPU-hours."]}}